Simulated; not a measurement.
{"formula": "CaZn2(PO4)2", "space_group": "P-1", "property": "surface energy and band edges", "of": {"face": "(0 1 0)", "termination": "O, with Zn at 0.38 Å beneath it as cut"}, "method": {"name": "r²SCAN on a slab, with HSE06 for the band edges that are marked so", "program": "dft", "known_error": "In our tests on ten faces, ionisation energies were on average 0.4 eV off in HSE06 and 0.8 in r²SCAN, and up to 1.1 and 1.7 too low (MgO), and seven faces' affinities 0.3 and 0.4 eV off on average, and up to 0.9 and 1.2; the surface energy is untested."}, "notes": ["The band edges are the crystal's own, and leave out the face's states in the gap.", "The cut breaks 4.6 Ca–O (2.41 Å) and 4.6 Zn–O (1.95 Å) bonds per nm², for the two new faces together.", "The slab is bare and stoichiometric. A learned potential (PET-OMat) chose its cut and starting positions, from which r²SCAN relaxed it, with its middle held. A reconstruction may have been missed.", "The remaining notes are on the crystal's structure and ground state.", "The gap in r²SCAN is typically 20 to 30% too narrow, by our tests."], "structure": {"cell": {"a": 4.963, "b": 8.411, "c": 8.955, "alpha": 113.74, "beta": 102.32, "gamma": 94.29}, "sites": [["Ca", "2i", 0.2236, 0.2319, 0.0552], ["Zn", "2i", 0.1631, 0.4213, 0.7156], ["Zn", "2i", 0.3795, 0.11, 0.4134], ["P", "2i", 0.1101, 0.7802, 0.6932], ["P", "2i", 0.3144, 0.7071, 0.1785], ["O", "2i", -0.0073, 0.6697, 0.1471], ["O", "2i", 0.0094, 0.3857, 0.293], ["O", "2i", 0.0405, 0.9395, 0.8299], ["O", "2i", 0.0588, 0.2259, 0.4792], ["O", "2i", 0.3793, 0.7539, 0.0425], ["O", "2i", 0.4243, 0.7876, 0.7025], ["O", "2i", 0.4352, 0.8674, 0.3556], ["O", "2i", 0.4365, 0.5495, 0.1948]], "relaxed_in": "r²SCAN", "starting_structure": "a calculated one from the Materials Project", "slab": {"atoms": 78, "thickness_A": 22.7, "surface_cell": {"a": 4.96, "b": 8.96, "gamma": 77.7}}}, "values": {"surface_energy_J_per_m2": 0.53, "ionisation_energy_eV": 7.49, "electron_affinity_eV": 2.88, "ionisation_energy_hse06_eV": 8.35, "electron_affinity_hse06_eV": 2.45, "gap_at_face_eV": 4.17, "filled_surface_states_above_valence_top_eV": 0.44, "tensile_surface_stress_averaged_over_directions_N_per_m": -0.2, "outer_atoms_move_out_from_slab_middle_A": {"O": -0.11}}, "ground_state": {"method": "r²SCAN", "program": "dft", "energy_above_hull_meV_per_atom": 0, "magnetic_order": "none"}, "run_times": {"this_property": ["The learned potential PET-OMat, first guess at the structure, which DFT may not use (26 atoms): 12 s on 4 vCPUs (Intel Xeon).", "The learned potential PET-OMat, screening and relaxations of candidate slabs, 4 runs: from 2.2 min (at most 128 atoms, 1 face) to 12 min (at most 128 atoms, 14 faces) on 16 vCPUs, summing to 29 min.", "r²SCAN relaxation in a fixed cell, 6 runs (cell with vacuum): from 30 s (52 atoms, 8 k-points, 6 steps) to 99 s (130 atoms, 4 k-points, 7 steps) on 16 vCPUs, summing to 5.8 min.", "r²SCAN single point, 12 runs: from 11 s (26 atoms, 54 k-points) to 74 s (130 atoms, 9 k-points, cell with vacuum) on 16 vCPUs, summing to 5.6 min.", "r²SCAN single point with band energies, 3 runs (cell with vacuum): from 75 s (78 atoms, 15 k-points, bands at 29 k-points) to 2.4 min (130 atoms, 9 k-points, bands at 20 k-points) on 16 vCPUs (AMD EPYC), summing to 5.0 min.", "r²SCAN single point with band energies, 2 runs (26 atoms, bands at 1 k-point): 14 s (16 k-points) and 24 s (32 k-points) on 4 vCPUs (AMD EPYC).", "HSE06 single point with band energies (26 atoms, 16 k-points, bands at 1 k-point): 22 s on 16 vCPUs (AMD EPYC).", "HSE06 single point, 3 runs (cell with vacuum): from 13 min (52 atoms, 6 k-points) to 94 min (78 atoms, 4 k-points) on 16 vCPUs (AMD EPYC), summing to 2.2 h.", "Together these used 47 vCPU-hours.", "These runs were for 3 cuts of its faces together."]}}